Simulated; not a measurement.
{"formula": "Hg2Te2O7", "space_group": "C2/c", "property": "electric field gradients and quadrupole couplings", "method": {"name": "r²SCAN", "program": "dft", "known_error": "These runs use's own PAW data, which differ from the ground state's."}, "notes": ["The gradients are for atoms at rest. Vzz is the tensor's principal value of largest size. A coupling is the size of eQVzz/h, for the isotope's tabulated quadrupole moment Q (Stone, IAEA, INDC(NDS)-0833, 2021). A site's number counts its element's sites in the structure's order.", "Spin–orbit coupling is left out, which can move the gradients at and beside Hg and Te. In our tests it moved some heavy elements' by next to nothing, and Bi's in Bi₂Se₃ by over half.", "The remaining notes are on the crystal's structure and ground state.", "The gap in r²SCAN is typically 20 to 30% too narrow, by our tests."], "caution": "Some of these results are doubtful; see the notes after them.", "values": {"sites": {"Hg1": {"Vzz_1e21_V_per_m2": -35.7, "asymmetry": 0.91, "Vzz_axis": "towards a neighbouring O", "isotope": "201Hg", "quadrupole_coupling_size_MHz": 335, "highest_NQR_line_MHz": 189}, "Hg2": {"Vzz_1e21_V_per_m2": 37.7, "asymmetry": 0.86, "Vzz_axis": "at 89° to its shortest bond (to O)", "isotope": "201Hg", "quadrupole_coupling_size_MHz": 353, "highest_NQR_line_MHz": 197}, "Hg3": {"Vzz_1e21_V_per_m2": -14.0, "asymmetry": 0.74, "Vzz_axis": "at 37° to its shortest bond (to O)", "isotope": "201Hg", "quadrupole_coupling_size_MHz": 131, "highest_NQR_line_MHz": 71.4}, "Hg4": {"Vzz_1e21_V_per_m2": -55.1, "asymmetry": 0.01, "Vzz_axis": "towards a neighbouring O", "isotope": "201Hg", "quadrupole_coupling_size_MHz": 516, "highest_NQR_line_MHz": 258}, "Te1": {"Vzz_1e21_V_per_m2": -18.7, "asymmetry": 0.68}, "Te2": {"Vzz_1e21_V_per_m2": 11.7, "asymmetry": 0.78}, "Te3": {"Vzz_1e21_V_per_m2": -46.7, "asymmetry": 0.41}, "O1": {"Vzz_1e21_V_per_m2": 14.4, "asymmetry": 0.37, "isotope": "17O", "quadrupole_coupling_size_MHz": 8.9, "highest_NQR_line_MHz": 2.6}, "O2": {"Vzz_1e21_V_per_m2": 10.4, "asymmetry": 0.95, "isotope": "17O", "quadrupole_coupling_size_MHz": 6.43, "highest_NQR_line_MHz": 1.71}, "O3": {"Vzz_1e21_V_per_m2": 12.7, "asymmetry": 0.37, "isotope": "17O", "quadrupole_coupling_size_MHz": 7.88, "highest_NQR_line_MHz": 2.3}, "O4": {"Vzz_1e21_V_per_m2": 13.0, "asymmetry": 0.4, "isotope": "17O", "quadrupole_coupling_size_MHz": 8.07, "highest_NQR_line_MHz": 2.35}, "O5": {"Vzz_1e21_V_per_m2": 13.7, "asymmetry": 0.79, "isotope": "17O", "quadrupole_coupling_size_MHz": 8.47, "highest_NQR_line_MHz": 2.32}, "O6": {"Vzz_1e21_V_per_m2": 10.7, "asymmetry": 0.69, "isotope": "17O", "quadrupole_coupling_size_MHz": 6.65, "highest_NQR_line_MHz": 1.85}, "O7": {"Vzz_1e21_V_per_m2": 11.4, "asymmetry": 0.59, "isotope": "17O", "quadrupole_coupling_size_MHz": 7.09, "highest_NQR_line_MHz": 2.01}}}, "structure": {"cell": {"a": 13.029, "b": 7.443, "c": 13.462, "beta": 112.71}, "sites": [["Hg", "4c", 0.25, 0.25, 0], ["Hg", "4d", 0.25, 0.25, 0.5], ["Hg", "4e", 0, 0.2017, 0.25], ["Hg", "4e", 0, 0.7255, 0.25], ["Te", "4a", 0, 0, 0], ["Te", "4b", 0, 0.5, 0], ["Te", "8f", 0.2269, 0.4943, 0.2556], ["O", "8f", 0.0393, 0.2512, 0.545], ["O", "8f", 0.0568, 0.4416, 0.1524], ["O", "8f", 0.0672, 0.0178, 0.397], ["O", "8f", 0.1437, 0.07, 0.1046], ["O", "8f", 0.147, 0.4754, 0.0017], ["O", "8f", 0.1682, 0.295, 0.7978], ["O", "8f", 0.1907, 0.3045, 0.3302]], "relaxed_in": "r²SCAN", "starting_structure": "a measured one from the Crystallography Open Database"}, "ground_state": {"method": "r²SCAN", "program": "dft", "energy_above_hull_meV_per_atom": 6, "magnetic_order": "none"}, "notes_on_the_results": {"notes": ["We haven't compared a gradient at Hg1, Hg2, Hg3 and Hg4 with measurement, so the known error doesn't cover it.", "Where the asymmetry is near 1, Vzz's sign and axis say little."]}, "run_times": {"this_property": ["r²SCAN single point with electric field gradients (44 atoms, 64 k-points): 79 s on 4 vCPUs (Intel Xeon)."]}}